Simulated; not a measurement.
{"formula": "Sc6InAl3", "space_group": "P2_1/m", "property": "relaxed structure and formation energy", "method": {"name": "r²SCAN", "program": "dft", "known_error": "On alloys and other crystals with few anions or none in our tests, it missed measured formation enthalpies by 0.05 eV per atom and volumes by 1.5% on average. Its competing phases and elements may have used any of our builds. Put on one zero, their energies agreed within 0.13 meV per atom in nine of ten, but about one magnetic run in fifty ended in another state."}, "notes": ["A learned potential took the relaxation's first steps, and DFT finished it. No distortion of lower symmetry was looked for, except any that an order of spins or orbitals brings, so the crystal may be unstable against one.", "The hull is built from a list of measured and predicted phases of these elements, in the same method. Most of those were relaxed by a learned potential and then loosely by DFT, which in a few left the potential's cell as it was.", "In our tests the cohesive energies of 22 transition metals missed by 0.4 eV per atom on average, and a compound carries its elements' errors in proportion.", "The states at the Fermi level are averaged over about 0.1 eV.", "A label such as Sc1 counts that element's sites, in the structure's order.", "The formation energy is relative to hcp Sc (ferromagnetic in r²SCAN, unlike the real metal; the moments lower that metal by about 40 meV per Sc atom), tetragonal In and fcc Al.", "Our list of phases has no other structure of this formula, so none was compared."], "caution": "Some of these results are doubtful; see the notes after them.", "structure": {"cell": {"a": 8.612, "b": 4.84, "c": 10.522, "beta": 106.52}, "sites": [["Sc", "2e", 0.0472, 0.25, 0.4157], ["Sc", "2e", 0.2372, 0.25, 0.9954], ["Sc", "2e", 0.3641, 0.25, 0.3219], ["Sc", "2e", 0.405, 0.25, 0.6118], ["Sc", "2e", 0.6742, 0.25, 0.2108], ["Sc", "2e", 0.8489, 0.25, 0.8188], ["In", "2e", 0.5483, 0.25, 0.8973], ["Al", "2e", 0.1183, 0.25, 0.7083], ["Al", "2e", 0.7268, 0.25, 0.5249], ["Al", "2e", 0.9678, 0.25, 0.1199]], "relaxed_in": "r²SCAN", "before_relaxation": {"source": "a calculated one from the Alexandria database", "space_group": "P2_1/m", "cell": {"a": 8.615, "b": 4.843, "c": 10.549, "beta": 106.63}, "sites": [["Sc", "2e", 0.0476, 0.25, 0.4165], ["Sc", "2e", 0.2349, 0.25, 0.9956], ["Sc", "2e", 0.3636, 0.25, 0.3221], ["Sc", "2e", 0.4043, 0.25, 0.6123], ["Sc", "2e", 0.6756, 0.25, 0.2126], ["Sc", "2e", 0.8481, 0.25, 0.8201], ["In", "2e", 0.5469, 0.25, 0.8993], ["Al", "2e", 0.1175, 0.25, 0.7085], ["Al", "2e", 0.7262, 0.25, 0.5252], ["Al", "2e", 0.9679, 0.25, 0.1211]]}}, "values": {"formation_energy_eV_per_atom": -0.399, "energy_above_hull_meV_per_atom": 48, "cohesive_energy_eV_per_atom": 4.13, "band_gap_eV": 0.0, "states_at_fermi_level_per_eV_per_atom": 0.71, "unenhanced_sommerfeld_coefficient_mJ_per_K2_per_mol_of_atoms": 1.68, "density_g_per_cm3": 3.68, "volume_Å3_per_atom": 21.03, "magnetic_order": "antiferromagnetic", "kind_of_order_is_decided_in_this_method": false, "net_moment_μB_per_formula_unit": 0.0, "dimensions_of_bonding": 3, "is_polar": false, "nearest_neighbours_Å": {"Sc–Al": 2.86, "Sc–In": 2.91, "Sc–Sc": 2.97}, "neighbours": {"Sc1": "7 Al at 2.92 to 3.28 Å and 5 Sc at 3.15 to 3.32 Å", "Sc2": "4 Al (1 at 2.90, 1 at 2.97 and 2 at 3.04 Å), 3 In (2 at 3.06 and 1 at 3.13 Å) and 6 Sc at 3.30 to 3.48 Å", "Sc3": "8 Sc at 2.97 to 3.30 Å, 4 Al (2 at 3.13, 1 at 3.24 and 1 at 3.47 Å) and 2 In at 3.57 Å", "Sc4": "4 Al (2 at 2.88, 1 at 2.93 and 1 at 3.16 Å), 1 In at 2.91 Å and 6 Sc at 2.97 to 3.25 Å", "Sc5": "4 Al (1 at 2.95, 2 at 2.99 and 1 at 3.21 Å), 3 In (2 at 3.10 and 1 at 3.17 Å) and 6 Sc at 3.21 to 3.48 Å", "Sc6": "5 Al at 2.86 to 3.04 Å, 1 In at 2.93 Å and 5 Sc (2 at 3.14, 2 at 3.32 and 1 at 3.33 Å)", "In": "10 Sc (8 at 2.91 to 3.17 and 2 at 3.57 Å) and 2 In at 3.50 Å", "Al1": "8 Sc at 2.88 to 2.99 Å and 2 Al at 3.23 Å", "Al2": "11 Sc at 2.88 to 3.28 Å", "Al3": "9 Sc (8 at 2.86 to 3.04 and 1 at 3.47 Å) and 2 Al at 3.23 Å"}, "shortest_distances_of_other_pairs_Å": {"In–Al": 3.67}, "lowest_mixture_of_other_formulas": [{"formula": "ScAl", "space_group": "Pbam", "share_of_atoms": 0.4, "formation_energy_eV_per_atom": -0.479, "structure_is_from": "OQMD"}, {"formula": "Sc2Al", "space_group": "P6_3/mmc", "share_of_atoms": 0.3, "formation_energy_eV_per_atom": -0.376, "structure_is_from": "the Materials Project"}, {"formula": "Sc2In", "space_group": "P6_3/mmc", "share_of_atoms": 0.3, "formation_energy_eV_per_atom": -0.477, "structure_is_from": "the Materials Project"}], "energy_above_that_mixture_meV_per_atom": 48}, "notes_on_the_results": {"notes": ["The magnetic order is undecided, since the lowest states are too close to rank with confidence. DFT often gives a metal weak moments that the real one lacks, so this one's may not be real."]}, "run_times": {"relaxation_and_ground_state": ["The learned potential PET-MAD, first guess at the structure, which DFT may not use (20 atoms): 14 s on 4 vCPUs (AMD EPYC).", "r²SCAN single point (20 atoms, 24 k-points, spin-polarised): 32 s on 4 vCPUs (AMD EPYC).", "r²SCAN single point, 13 runs: from 11 s (20 atoms, 120 k-points, light settings) to 1.9 min (40 atoms, 120 k-points, spin-polarised) on 16 vCPUs, summing to 11 min.", "r²SCAN relaxation (20 atoms, 96 k-points, spin-polarised, 6 steps): 58 s on 16 vCPUs (AMD EPYC).", "r²SCAN single point, 3 runs (40 atoms, 60 k-points, spin-polarised, light settings): 2.2 to 2.6 min each on 16 vCPUs, summing to 7.3 min.", "r²SCAN single point with band energies (40 atoms, 120 k-points, bands at 107 k-points, spin-polarised): 3.6 min on 16 vCPUs (AMD EPYC).", "Together these used 6.3 vCPU-hours."]}}